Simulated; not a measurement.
{"formula": "HoFeO3", "space_group": "Pnma", "property": "relaxed structure and ground state", "method": {"name": "LDA", "program": "our DFT code", "in_general": "The crystal is relaxed with density functional theory in our DFT code, a plane-wave PAW code, using LDA, the local density approximation, with spin. DFT starts from a learned potential's guess (PET-MAD or PET-OMat) where that lies near the starting structure, and from the starting structure too where the guess goes far. A few collinear magnetic orders are tried wherever a moment survives, and the relaxation keeps the starting symmetry unless such an order lowers it. All this is at 0 K, for perfectly ordered crystals, without zero-point energy, spin–orbit coupling, a Hubbard U or long-range dispersion forces.", "caveats": ["Holding 4f in the core can leave false steps in formation energy against La and Lu, which keep it in the valence. We haven't measured them in LDA. A frozen 4f shell overstates the lanthanides' contraction. In our r²SCAN tests against measured cells, insulators' volumes were typically 2% too large with Pr or Nd and 1 to 2% too small with Dy to Tm, against 0.5% too large with Y, La or Lu.", "The ground state's runs didn't search the filling of the open d or f shell, so a state of lower energy, perhaps with a gap, may have been missed.", "Its PAW files were made for PBE, and in tests two programs' LDA formation energies typically differed by 0.01 eV per atom, and by 0.02 in oxides.", "Our PAW files hold the 4f electrons of Ho in the core, as those of a trivalent ion, so its 4f moments and levels are left out unless a method treats that shell by name."]}, "notes": ["Ho is calculated as trivalent, with its 4f electrons held in the core, so their moment and levels are left out. Its PAW file is pslibrary's, regenerated by Quantum ESPRESSO 7.5's atomic code with an added f projector that was set by agreement with VASP.", "Holding 4f in the core can leave false steps in formation energy against La and Lu, which keep it in the valence. We haven't measured them in LDA. A frozen 4f shell overstates the lanthanides' contraction. In our r²SCAN tests against measured cells, insulators' volumes were typically 2% too large with Pr or Nd and 1 to 2% too small with Dy to Tm, against 0.5% too large with Y, La or Lu."], "values": {"volume_Å3_per_atom": 9.68, "density_g_per_cm3": 9.22, "formation_energy_eV_per_atom": -2.776, "band_gap_eV": 0.0, "magnetic_order_without_4f_moments": "ferromagnetic", "net_spin_moment_without_4f_moments_μB_per_formula_unit": 1.0, "largest_atomic_spin_moment_without_4f_moments_μB": 0.8}, "structure": {"cell": {"a": 5.434, "b": 7.187, "c": 4.96}, "sites": [["Ho", "4c", 0.0788, 0.25, 0.4743], ["Fe", "4a", 0, 0, 0], ["O", "4c", 0.472, 0.25, 0.6009], ["O", "8d", 0.1973, 0.5495, 0.6867]], "relaxed_in": "LDA", "starting_structure": "a measured one from the Crystallography Open Database", "before_relaxation": {"space_group": "Pnma", "cell": {"a": 5.591, "b": 7.602, "c": 5.278}, "sites": [["Ho", "4c", 0.068, 0.25, 0.4822], ["Fe", "4a", 0, 0, 0], ["O", "4c", 0.4605, 0.25, 0.6091], ["O", "8d", 0.1948, 0.556, 0.6924]]}}, "measured": ["Measured at an unlisted temperature: a = 5.591 Å, b = 7.602 Å and c = 5.278 Å (Marezio et al., Acta Crystallographica B 26, 2008, 1970; COD 2107086). The relaxed volume is 13.7% smaller. In the measured cell, the relaxed fractional coordinates put every atom within 0.08 Å of its measured place."], "notes_on_the_results": {"notes": ["Relaxed HoFeO₃: space group Pnma, 20 atoms in the primitive cell, 9.68 Å³ per atom, 9.22 g/cm³", "Neighbours: Ho has 8 O at 2.19 to 2.48 Å [1 more O at 2.91 Å]. Fe has 6 O (2 at 1.87 and 4 at 1.92 Å) [FeO₆ octahedron, angles 87 to 93°]. O1 has 2 Fe at 1.87 Å (148° apart) and 2 Ho at 2.19 and 2.23 Å. O2 has 2 Fe at 1.92 Å (146° apart) and 3 Ho (1 at 2.23, 1 at 2.36 and 1 at 2.48 Å). The shortest Ho–Fe distance is 2.91 Å, Ho–Ho 3.51 Å and Fe–Fe 3.59 Å.", "Formation energy: −2.776 eV per atom, from hcp Ho (space group P6_3/mmc), hcp Fe (space group P6_3/mmc; LDA puts this form 160 meV per atom lower than bcc Fe) and O₂ molecules.", "Magnetism: ferromagnetic, with a net moment of 1.00 μB per formula unit (μ₀M = 0.241 T). The pairs that O bridges at over 140° are Fe–O–Fe at 3.59 Å (148°) and 3.68 Å (146°). The moments within atomic spheres, whose radii are about 0.4 of each atom's shortest bond and so grow with it, are Fe 0.80, O1 0.04 μB. Ho's 4f moment is left out, since its 4f electrons are held in the core.", "This is the lowest state found from 23 collinear starts. On the structure relaxed from parallel spins, rougher runs with fewer k-points give the states these energies in meV per Fe, by the share of Fe–Fe pairs that are opposed: parallel, 0; none at 3.59 Å, 1/4 at 3.68 Å and half at 4.96 Å, +13.1; half at 3.59 Å, none at 3.68 Å and none at 4.96 Å, +15.9; none at 3.59 Å, half at 3.68 Å and all at 4.96 Å, +22; all at 3.59 Å, all at 3.68 Å and none at 4.96 Å, +84. With each relaxed and with the full k-points, the best other state of short period lies 17.6 meV per Fe higher. An order that turns over less often, as with two layers up and two down, or unevenly, as with one spin in four, lies closer to parallel spins, at +11.9 meV per Fe with the full k-points, but isn't counted as the best other state. The list leaves out further states, from +22 up.", "Band gap (LDA): none, so it is a metal. The density of states at the Fermi level, averaged over about 0.1 eV, is 0.59 per eV per atom. Its spin polarisation is 100%, in favour of the minority spin. It is a half-metal: the majority spin has a gap of 0.68 eV, with the Fermi level 0.44 eV above the gap's lower edge."]}, "run_times": {"this_calculation": ["The learned potential PET-OMat, first guess at the structure, which DFT may not use (20 atoms): 7 s on 4 vCPUs (AMD EPYC).", "Our DFT code, LDA single point, 15 runs (20 atoms): from 8 s (96 k-points, light settings) to 43 s (96 k-points, spin-polarised, light settings) on 4 vCPUs, summing to 5.7 min.", "Our DFT code, LDA single point, 21 runs (spin-polarised): from 11 s (40 atoms, 48 k-points, light settings) to 8.1 min (80 atoms, 128 k-points) on 16 vCPUs, summing to 18 min.", "Our DFT code, LDA relaxation, 6 runs (spin-polarised): from 68 s (20 atoms, 200 k-points, 9 steps) to 6.3 min (80 atoms, 48 k-points, 6 steps) on 16 vCPUs (AMD EPYC), summing to 15 min.", "Our DFT code, LDA single point with band energies, 2 runs (20 atoms, 512 k-points, spin-polarised): 35 s (bands at 16 k-points) and 43 s (bands at 215 k-points) on 16 vCPUs.", "Together these used 9.5 vCPU-hours."]}}